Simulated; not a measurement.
{"formula": "HfZrBiP", "space_group": "P-3m1", "property": "Bader charges", "method": {"name": "r²SCAN, with Bader's analysis of the density", "program": "our DFT code", "known_error": "In our tests on over 100 crystals, our DFT code's and VASP's mean charges of an element differed by 0.01 e in the median, and by about 0.3 e at most, in perchlorates, where our DFT code's match a calculation with all the electrons."}, "notes": ["Sites are numbered by element in the order of the structure's list, and are given only where an element's atoms differ by 0.05 e or more.", "A Bader charge is not an oxidation state: in a salt it's usually smaller, and in an alloy it also counts how the atoms share the space.", "Our own script averages the atoms' charges, and gives any maximum of the density on a bond between two like atoms of a non-metal or metalloid to those atoms.", "Electrons between the atoms, as in an electride, count as an atom's unless the density has a maximum there.", "The values leave out spin–orbit coupling."], "structure": {"cell": {"a": 3.852, "c": 13.466}, "sites": [["Hf", "2d", "1/3", "2/3", 0.0969], ["Zr", "2d", "1/3", "2/3", 0.4004], ["Bi", "2d", "1/3", "2/3", 0.7528], ["P", "1a", 0, 0, 0], ["P", "1b", 0, 0, 0.5]], "relaxed_in": "r²SCAN", "starting_structure": "a calculated one from the Open Quantum Materials Database"}, "values": {"mean_charges_e": {"Hf": 1.59, "Zr": 1.55, "Bi": -1.17, "P": -1.98}, "charges_of_unlike_sites_e": {"P1": -2.0, "P2": -1.95}, "mean_basin_volumes_Å3": {"Hf": 14.8, "Zr": 15.0, "Bi": 32.8, "P": 23.9}}, "ground_state": {"method": "r²SCAN", "program": "our DFT code", "energy_above_hull_meV_per_atom": 0, "magnetic_order": "none"}, "run_times": {"this_property": ["Our DFT code, r²SCAN single point with Bader charges (8 atoms, 676 k-points): 26 s on 4 vCPUs (AMD EPYC)."]}}